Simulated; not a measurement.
{"formula": "SrMg2(PO4)2", "space_group": "P-3", "property": "refractive index and optical absorption", "method": {"name": "r²SCAN by independent particles, moved to HSE06's gap, without excitons, local fields, phonons or spin–orbit coupling", "program": "dft", "known_error": "In our tests on 54 crystals with direct gaps over 1.2 eV, it missed the refractive index measured below the gap by 3% on average, while Abbe numbers were about a quarter too high, and absorption near the edge was often only half the measured."}, "notes": ["The onsets share the error of HSE06's gap. In our tests on 19 crystals other than halides to which it gave over 6 eV, HSE06 missed the measured gap, mostly an edge of absorption, by 0.65 eV on average, and was usually too narrow.", "The remaining notes are on the crystal's structure and ground state.", "The gap in r²SCAN is typically 20 to 30% too narrow, by our tests."], "values": {"refractive_index_at_long_wavelengths": 1.53, "electronic_permittivity": 2.34, "refractive_index_at_589_nm": 1.54, "birefringence_at_long_wavelengths": 0.004, "birefringence_at_589_nm": 0.004, "abbe_number": 78, "onset_of_direct_absorption_at_1_per_μm_eV": 7.62, "onset_above_band_gap_eV": 0.93, "onset_of_direct_absorption_at_10_per_μm_eV": 8.51, "direct_absorption_at_589_nm_per_μm": 0, "efficiency_of_an_ideal_solar_cell_0.5_μm_thick_by_direct_absorption_percent": 0.0}, "structure": {"cell": {"a": 5.234, "c": 7.845}, "sites": [["Sr", "1a", 0, 0, 0], ["Mg", "2d", "1/3", "2/3", 0.3038], ["P", "2d", "1/3", "2/3", 0.7367], ["O", "2d", "1/3", "2/3", 0.5442], ["O", "6g", 0.0373, 0.4122, 0.8051]], "relaxed_in": "r²SCAN", "starting_structure": "a calculated one, made by putting other elements into a structure from the Materials Project or the Crystallography Open Database and relaxing it with the learned potential PET-OMat"}, "ground_state": {"method": "r²SCAN", "program": "dft", "energy_above_hull_meV_per_atom": 24, "magnetic_order": "none"}, "notes_on_the_results": {"notes": ["Every transition is moved up by 1.15 eV, which makes the least direct gap 6.69 eV, as in HSE06. That is also its band gap.", "The transition across r²SCAN's least direct gap, at Γ, is weak: its Kane energy 2|p|²/m is 0.12 eV, as a mean over polarisations (0.18 across c and 0.00 along c). That is summed over the 2 transitions within about 0.03 eV of the lowest. The first transition at that point whose mean Kane energy is 1 eV or more lies 1.51 eV higher.", "Direct absorption that is under 1 per μm, but can still matter in a thick piece, begins at the least direct gap of 6.69 eV.", "Some polarisation reaches 1 per μm at 7.52 eV, and at 7.87 eV all of them do, a spread of 0.35 eV. By axis, it is first reached at 7.52 eV across c and 7.87 eV along c.", "Up to 14 eV, the mean ε₂, smoothed, has peaks of 1.6 at 9.9 eV and 3.4 at 11.1 eV."]}, "run_times": {"this_property": ["HSE06 single point with band energies (13 atoms, 24 k-points, bands at 1 k-point): 13 s on 16 vCPUs (AMD EPYC).", "r²SCAN single point with independent-particle optics, 2 runs (13 atoms, 81 k-points): 9 s (1 k-point for the optics, 33 empty bands) and 2.6 min (48 empty bands) on 4 vCPUs (AMD EPYC).", "Together these used 14 vCPU-minutes."]}}